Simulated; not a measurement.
{"formula": "C6H8I4N4Pb", "space_group": "C2/c", "property": "spin–orbit splittings at the band edges", "method": {"name": "r²SCAN with spin–orbit coupling", "program": "dft", "known_error": "In our tests on 11 semiconductors with no atom heavier than tellurium, r²SCAN's split-off energies were typically 5% under the measured ones (in Carrier and Wei, arXiv:cond-mat/0403409), while its gaps are usually too narrow, and its spin splittings have had only one test against measurement (Sakano et al., arXiv:1205.3005)."}, "notes": ["The bands, and so the gap, were made self-consistent with spin–orbit coupling, with no atom moved.", "The crystal has an inversion, which with time reversal keeps every level twofold, so no band's spins are split.", "Coordinates of k are in the reciprocal axes of the conventional cell.", "The remaining notes are on the crystal's structure and ground state.", "Without spin–orbit coupling, the gap in r²SCAN+rVV10 of a compound of Pb, Bi or Po can be far wider than the real one, as it is in PbTe and Bi₂Te₃.", "With spin–orbit coupling a gap in r²SCAN+rVV10 is usually too narrow, so it needn't be nearer the real one than the gap without."], "caution": "The crystal's structure or ground state is in some doubt; see the notes after the results.", "values": {"r²SCAN_gap_without_the_coupling_eV": 1.8, "r²SCAN_gap_with_the_coupling_eV": 1.31, "valence_top_at": "near k = (0, 1, 0.13)", "conduction_bottom_at": "near k = (0.02, 1, 0.01)", "valence_spin_splitting_meV": 0, "valence_spin_splitting_coefficient_α_eV_Å": 0, "conduction_spin_splitting_meV": 0, "conduction_spin_splitting_coefficient_α_eV_Å": 0}, "structure": {"cell": {"a": 8.712, "b": 9.499, "c": 19.168, "beta": 99.34}, "sites": [["Pb", "4e", 0, 0.1495, 0.25], ["C", "8f", 0.0241, 0.3214, 0.8768], ["C", "8f", 0.0667, 0.4488, 0.9064], ["C", "8f", 0.1982, 0.2843, 0.9726], ["N", "8f", 0.1069, 0.2219, 0.9184], ["N", "8f", 0.1736, 0.4234, 0.9656], ["H", "8f", 0.0319, 0.446, 0.39], ["H", "8f", 0.0566, 0.2934, 0.6699], ["H", "8f", 0.0967, 0.1149, 0.9106], ["H", "8f", 0.2331, 0.4993, 0.9975], ["I", "8f", 0.0796, 0.1502, 0.42], ["I", "8f", 0.2436, 0.4116, 0.2452]], "relaxed_in": "r²SCAN+rVV10", "starting_structure": "a measured one from the Crystallography Open Database"}, "ground_state": {"method": "r²SCAN+rVV10", "program": "dft", "energy_above_hull_meV_per_atom": 148, "magnetic_order": "none"}, "notes_on_the_results": {"notes": ["Without the coupling, neither edge is a threefold level that lies clear of the other bands, so no split-off energy is given.", "The remaining notes are on the crystal's structure and ground state.", "The ground state's band edges weren't searched for again with spin–orbit coupling, so its gap with that may be too wide."]}, "run_times": {"this_property": ["r²SCAN single point, 2 runs (46 atoms): 13 s (15 k-points) and 85 s (60 k-points) on 4 vCPUs.", "r²SCAN single point with band energies (46 atoms, 15 k-points, bands at 51 k-points): 22 s on 16 vCPUs (AMD EPYC).", "r²SCAN single point with band energies, 3 runs (46 atoms, 15 k-points): from 44 s (bands at 16 k-points) to 67 s (bands at 30 k-points) on 4 vCPUs (Intel Xeon), summing to 2.9 min.", "r²SCAN+SOC single point with band energies (46 atoms, 15 k-points, with a search for the band edges over many further k-points): 24 s on 16 vCPUs (AMD EPYC).", "Together these used 31 vCPU-minutes."]}}